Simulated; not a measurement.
{"formula": "Ti3Ni2", "space_group": "Pmmm", "property": "relaxed structure and formation energy", "method": {"name": "r²SCAN", "program": "dft", "known_error": "On alloys and other crystals with few anions or none in our tests, it missed measured formation enthalpies by 0.05 eV per atom and volumes by 1.5% on average. Its competing phases and elements may have used any of our builds. Put on one zero, their energies agreed within 0.13 meV per atom in nine of ten, but about one magnetic run in fifty ended in another state."}, "notes": ["A learned potential took the relaxation's first steps, and DFT finished it. No distortion of lower symmetry was looked for, except any that an order of spins or orbitals brings, so the crystal may be unstable against one.", "The hull is built from a list of measured and predicted phases of these elements, in the same method. Most of those were relaxed by a learned potential and then loosely by DFT, which in a few left the potential's cell as it was.", "In our tests the cohesive energies of 22 transition metals missed by 0.4 eV per atom on average, and a compound carries its elements' errors in proportion.", "The states at the Fermi level are averaged over about 0.1 eV.", "A label such as Ti1 counts that element's sites, in the structure's order.", "The formation energy is relative to ω-Ti (lower in r²SCAN than its usual form) and ferromagnetic fcc Ni."], "values": {"formation_energy_eV_per_atom": -0.276, "energy_above_hull_meV_per_atom": 52, "cohesive_energy_eV_per_atom": 4.95, "band_gap_eV": 0.0, "states_at_fermi_level_per_eV_per_atom": 0.97, "unenhanced_sommerfeld_coefficient_mJ_per_K2_per_mol_of_atoms": 2.29, "density_g_per_cm3": 6.15, "volume_Å3_per_atom": 14.09, "magnetic_order": "none", "dimensions_of_bonding": 3, "is_polar": false, "nearest_neighbours_Å": {"Ti–Ni": 2.5, "Ti–Ti": 2.79}, "neighbours": {"Ti1": "12 Ti (8 at 2.84, 2 at 2.91 and 2 at 2.95 Å) [cuboctahedron]", "Ti2": "12 Ti (8 at 2.88, 2 at 2.91 and 2 at 2.95 Å)", "Ti3 and Ti5": "8 Ni at 2.50 to 2.70 Å and 6 Ti at 2.79 to 3.13 Å", "Ti4": "4 Ni (2 at 2.53 and 2 at 2.71 Å) and 9 Ti at 2.84 to 3.13 Å", "Ni1, Ni2 and Ni4": "8 Ti at 2.50 to 2.71 Å and 5 Ni at 2.64 to 2.99 Å", "Ni3": "8 Ti (4 at 2.53 and 4 at 2.65 Å) and 4 Ni (2 at 2.91 and 2 at 2.97 Å)"}, "lowest_mixture_of_other_formulas": [{"formula": "Ti2Ni", "space_group": "Fd-3m", "share_of_atoms": 0.6, "formation_energy_eV_per_atom": -0.28, "structure_is_from": "the Materials Project"}, {"formula": "TiNi", "space_group": "Cmcm", "share_of_atoms": 0.4, "formation_energy_eV_per_atom": -0.4, "structure_is_from": "the Materials Project"}], "energy_above_that_mixture_meV_per_atom": 52}, "structure": {"cell": {"a": 2.912, "b": 5.902, "c": 16.399}, "sites": [["Ti", "1a", 0, 0, 0], ["Ti", "1e", 0, 0.5, 0], ["Ti", "2p", 0.5, 0.2363, 0.5], ["Ti", "4v", 0.5, 0.2437, 0.1198], ["Ti", "4v", 0.5, 0.2632, 0.3106], ["Ni", "2q", 0, 0, 0.2281], ["Ni", "2q", 0, 0, 0.3906], ["Ni", "2r", 0, 0.5, 0.2063], ["Ni", "2r", 0, 0.5, 0.4194]], "relaxed_in": "r²SCAN", "before_relaxation": {"source": "a calculated one from the Alexandria database", "space_group": "P4/mmm", "cell": {"a": 3.015, "c": 15.76}, "sites": [["Ti", "1a", 0, 0, 0], ["Ti", "1d", 0.5, 0.5, 0.5], ["Ti", "2g", 0, 0, 0.189], ["Ti", "2g", 0, 0, 0.3814], ["Ni", "2h", 0.5, 0.5, 0.0986], ["Ni", "2h", 0.5, 0.5, 0.2837]]}}, "notes_on_the_results": {"notes": ["The crystal's relaxation began in space group P4/mmm with 10 atoms in the primitive cell, and didn't keep that symmetry.", "Another structure of this formula, one from Alexandria in space group P4/mmm, lies 9 meV per atom above the crystal.", "This is the lowest state found from 13 collinear starts. With the two compared states relaxed and with the full k-points, this state lies 86 meV per magnetic atom below parallel spins. The atoms that count as magnetic here are 1/6 of the Ti."]}, "run_times": {"relaxation_and_ground_state": ["The learned potential PET-OMat, first guess at the structure, which DFT may not use (10 atoms): 12 s on 4 vCPUs (AMD EPYC).", "r²SCAN single point, 6 runs (10 atoms): from 11 s (288 k-points, light settings) to 74 s (432 k-points, spin-polarised, light settings) on 4 vCPUs, summing to 3.9 min.", "r²SCAN single point, 13 runs: from 13 s (20 atoms, 144 k-points, spin-polarised, light settings) to 5.5 min (40 atoms, 256 k-points, spin-polarised) on 16 vCPUs, summing to 12 min.", "r²SCAN relaxation, 5 runs (spin-polarised): from 29 s (10 atoms, 324 k-points, 7 steps) to 15 min (40 atoms, 84 k-points, 22 steps) on 16 vCPUs (AMD EPYC), summing to 53 min.", "r²SCAN single point, 2 runs (20 atoms, 144 k-points, spin-polarised, light settings): 35 to 38 s each on 16 vCPUs (AMD EPYC).", "r²SCAN single point with band energies (20 atoms, 168 k-points, bands at 174 k-points): 35 s on 16 vCPUs (AMD EPYC).", "Together these used 18 vCPU-hours."]}}